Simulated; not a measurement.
{"property": "core-level binding energies and their shifts (XPS)", "surface": "hydroxylated bixbyite In₂O₃(111), with 3.4 bridging OH per nm²", "species": "What this step leaves on the surface.", "step": "First ligand exchange, on hydroxylated bixbyite In₂O₃(111), with 3.4 bridging OH per nm²: Ta(NMe₂)₅ binds at O–H and loses NMe₂ as HNMe₂", "equation": "O–H* + Ta(NMe₂)₅ → O–Ta(NMe₂)₄* + HNMe₂", "notation": "A star marks what is bound to the surface. NMe₂ is dimethylamido.", "molecules": ["Ta(NMe₂)₅, pentakis(dimethylamido)tantalum (PDMAT)", "HNMe₂, dimethylamine"], "structure_from": "r²SCAN+rVV10 in our DFT code relaxed it, after a search with a learned potential. In that functional the step's energy is -1.97 eV, where a negative one is downhill. That doesn't show that the step occurs, and the product may have lower forms.", "series": ["Core levels after a step on several surfaces: Ta(NMe₂)₅ binds at X–H and loses NMe₂ as HNMe₂, changing the surface"], "slab": "The slab was cut from the bulk crystal, with 3 trilayers, of which the lowest is held. Water was split on it, at places that were sought with the learned potential PET-MAD and ranked in r²SCAN+rVV10. Its back has the same ending, which is held too. Here its cell has 78 O, 48 In, 35 H, Ta, 8 C and 4 N in all, on 1.78 nm², which makes 0.56 of the added species per nm².", "definition": "A binding energy is the energy that takes one electron out of that atom's core shell, with the other electrons relaxed and the nuclei held, as in the main line of an X-ray photoelectron spectrum (XPS). It counts from the clean face's vacuum level, with the substrate's own lines held where they are on the clean face, as spectra are aligned in practice. A measured spectrum counts from the sample's Fermi level, and so lies several eV lower, so it's the distances between the lines here, the substrate's included, that compare with one. A shift is this line less the other, so that a positive one is a higher binding energy. Its initial-state part is the change in the depth of the shell's Kohn–Sham level without a hole, and its final-state part is the rest, which is negative where the hole is better screened. Satellites, multiplets and vibrations are left out.", "method": "Plane-wave PAW DFT in VASP 6.6.1, in r²SCAN, HSE06 and PBEsol, all on that one structure, with a cutoff of 450 eV, real-space projectors, Gaussian smearing of 0.05 eV, the Γ point, and the Coulomb kernel cut off across the vacuum. The PAW files are O, In_d, H, Ta_pv, C and N_GW. Each energy is the difference of two self-consistent total energies, with and without the hole (ΔSCF). The hole is spherical and has no spin, and the rest of the core is frozen. The runs have no spin. The electron leaves the slab. Our own classical correction turns the thin slab, with a hole in every cell, into a thick solid with one hole. It treats the hole as a charge in a layered dielectric (after Komsa and Pasquarello, Phys. Rev. Lett. 110, 095505, 2013), whose permittivity is the slab's own answer to a field in r²SCAN. With a hole the bands' fillings are held, with few or no empty bands, so VASP's warnings of too few bands and of their order are expected. The energy is minimised until a step gains under 3 meV, or for at most 16 steps (twice, if those still gain over 30), in PBEsol from the ground state's orbitals, and then in each other functional from the last one's. That aims at the state which grows out of the ground state, though where the hole pulls an empty level down, electrons can drift into it. Charges are Bader's, from critic2, and count the hole's own. They're only a rough guide to a shift, since a hole makes its atom's basin swell, and the border between two atoms of one element moves easily. So a species' gain of Bader electrons overstates what the hole draws from the slab, most of all where its atom is bonded to the surface. A bond here is a distance within about 0.4 Å of the sum of two covalent radii.", "scale": "The calculation gives only differences, so each functional is made to match one measured line of each element, which no shift depends on: Ta 4f7/2 at 21.6 eV from the Fermi level in tantalum (as given by the X-Ray Data Booklet), with HSE06 made to match r²SCAN on TaCl5 gas instead; N 1s at 405.52 eV in NH3 gas (as given by Jana and Herbert, 2023); C 1s at 290.84 eV in CH4 gas (as given by Wang and Chong, 2025); In 3d5/2 at 443.9 eV from the Fermi level in indium (as given by the X-Ray Data Booklet), with HSE06 made to match r²SCAN on InMe3 gas instead; O 1s at 539.9 eV in H2O gas (as given by Ozaki et al., 2016). ", "known_errors": "Our lab check was on OH, water and small molecules on oxides, half of them on TiO₂. r²SCAN missed 14 measured shifts between two lines of one element in one sample by 0.30 eV on average, or 11% of their mean size (HSE06 by 0.31 eV and PBEsol by 0.29 eV), and by 1.1 at most, and had the right sign in 14 of the 14 of 0.2 eV or more. It missed 4 distances between lines of unlike elements by 0.34 eV on average, or 0.16% (HSE06 by 0.26 eV and PBEsol by 0.53 eV), and by 0.5 at most. That met our own marks. It had no case like this one, with such a species on this sort of substrate, so these values' errors may be larger. A transition metal's own line in a compound is less sure: r²SCAN missed 6 measured shifts of Ti, Cr, Fe and Co between gases by 0.45 eV on average, or 18% (HSE06 by 0.30 eV). The scale of Ta and In is set in a metallic crystal, and carries over to other materials less well. On such scales r²SCAN's binding energies of gases were off from measurements by -0.1 to +0.1 eV for Sn, -1.2 to -0.3 eV for Ti, -1.1 to -0.3 eV for Cr, +0.3 to +0.4 eV for Fe and +0.2 to +0.9 eV for Co (at most 0.3%), and no other element was tested. A distance between such a line and another element's has that error too, and shifts between like compounds should be surer. On the molecules by which we chose the PAW files, r²SCAN's shifts differed on average from those of all-electron PySCF, whose whole core relaxes, by 0.19 eV for Ta (6%; 3 molecules; 0.07 eV in the final-state part alone), 0.04 eV for N (1%; 8 molecules; 0.02 eV in the final-state part alone), 0.05 eV for C (1%; 10 molecules; 0.03 eV in the final-state part alone), 0.04 eV for In (2%; 3 molecules; 0.08 eV in the final-state part alone) and 0.03 eV for O (2%; 8 molecules; 0.05 eV in the final-state part alone). In tests on a few insulators and semiconductors, a line moved by 0.03 eV on average and 0.16 at most with the holes twice as far apart, at the same coverage (21 holes, in PBEsol); by 0.03 eV on average and 0.10 at most with a thicker slab (9 holes, in PBEsol); by 0.01 eV on average and 0.08 at most with a finer k-mesh (15 holes, in PBEsol); by 0.03 eV on average and 0.13 at most with a cutoff of 600 eV and exact projectors (9 holes, in r²SCAN). Between our thin slabs of one compound, the distance of the substrate's own lines from each other varies by up to about 0.4 eV (0.7 in SrTiO₃). No shift of a surface species from a free molecule was checked against measurements, and such a one also has the error of the face's vacuum level. The lines are for this coverage, and include the field of the species in the other cells. In three PBEsol tests outside metals, a quarter of the coverage moved a line by 0.14 to 0.37 eV, or 14 to 27% of the species' change to the vacuum level. A line also depends on its structure: bonds 0.02 Å shorter moved one molecule's Hf 4f by 0.22 eV.", "substrate": {"about": "Its own lines are of a hole on one atom near the clean slab's middle, which is only 4 Å under its outermost atoms, moved by their initial-state shifts to the mean of that element's atoms there.", "binding_energy_eV": {"In 3d5/2": {"r²SCAN": 448.24, "HSE06": 448.26, "PBEsol": 448.19}, "O 1s": {"r²SCAN": 533.87, "HSE06": 533.83, "PBEsol": 534.06}}, "standard_deviation_of_those_atoms'_levels_in_r²SCAN_eV": {"In": 0.26, "O": 0.22}, "electronic_permittivity_in_the_slab's_middle_in_r²SCAN": 4.3, "change_of_the_vacuum_level_from_the_clean_face's_in_r²SCAN_eV": -0.38}, "lines": [{"line": "Ta 4f7/2", "atom": "Ta1", "which_is": "Ta in C8H24N4Ta, bonded to 4 N, and to O of the surface", "atoms_like_it_with_itself": 1, "bond_lengths_ang": {"N": [1.97, 2.0, 2.08, 2.3], "surface O": [1.82]}, "height_over_the_clean_face's_outermost_heavy_atom_ang": 1.8, "binding_energy_eV": {"r²SCAN": 29.37, "HSE06": 29.33, "PBEsol": 28.87}, "shifts": [{"from": "free Ta(NMe2)5's Ta bonded to 5 N", "eV": {"r²SCAN": -0.01, "HSE06": -0.01, "PBEsol": -0.02}, "initial-state_part_in_r²SCAN_eV": 0.62, "final-state_part_in_r²SCAN_eV": -0.63}], "in_r²SCAN": {"bader_charge_without_and_with_the_hole_e": [2.6, 2.36], "species'_gain_of_bader_electrons_with_the_hole": 0.35, "correction_for_the_hole's_images_already_included_eV": 2.17}}, {"line": "N 1s", "atom": "N2", "which_is": "N in C8H24N4Ta, bonded to 2 C and Ta, and to In of the surface", "atoms_like_it_with_itself": 1, "bond_lengths_ang": {"C": [1.46, 1.47], "Ta": [2.3], "surface In": [2.36]}, "height_over_the_clean_face's_outermost_heavy_atom_ang": 0.8, "binding_energy_eV": {"r²SCAN": 402.27, "HSE06": 402.35, "PBEsol": 402.41}, "shifts": [{"from": "free Ta(NMe2)5's N bonded to 2 C and Ta (the mean of 5 such atoms, at 402.88 eV in r²SCAN, which lie from 402.74 to 403.32)", "eV": {"r²SCAN": -0.61, "HSE06": -0.6, "PBEsol": -0.64}, "initial-state_part_in_r²SCAN_eV": 0.46, "final-state_part_in_r²SCAN_eV": -1.07}], "in_r²SCAN": {"bader_charge_without_and_with_the_hole_e": [-1.24, -1.19], "species'_gain_of_bader_electrons_with_the_hole": 0.24, "correction_for_the_hole's_images_already_included_eV": 2.03}}, {"line": "C 1s", "atom": "C3", "which_is": "C in C8H24N4Ta, bonded to 3 H and N", "atoms_like_it_with_itself": 8, "bond_lengths_ang": {"H": [1.09, 1.1, 1.1], "N": [1.45]}, "height_over_the_clean_face's_outermost_heavy_atom_ang": 3.5, "binding_energy_eV": {"r²SCAN": 290.18, "HSE06": 290.18, "PBEsol": 290.14}, "shifts": [{"from": "free Ta(NMe2)5's C bonded to 3 H and N", "eV": {"r²SCAN": -0.49, "HSE06": -0.5, "PBEsol": -0.51}, "initial-state_part_in_r²SCAN_eV": 0.24, "final-state_part_in_r²SCAN_eV": -0.73}], "in_r²SCAN": {"bader_charge_without_and_with_the_hole_e": [0.37, -0.75], "species'_gain_of_bader_electrons_with_the_hole": 0.14, "range_of_the_like_atoms'_initial-state_shifts_from_this_one_eV": [-0.29, 0.58], "correction_for_the_hole's_images_already_included_eV": 2.29}}, {"line": "N 1s", "atom": "N4", "which_is": "N in C8H24N4Ta, bonded to 2 C and Ta", "atoms_like_it_with_itself": 2, "bond_lengths_ang": {"C": [1.45, 1.46], "Ta": [2.08]}, "hydrogen_bonds": ["accepted from O, 2.07 Å from the H"], "height_over_the_clean_face's_outermost_heavy_atom_ang": 2.4, "binding_energy_eV": {"r²SCAN": 402.33, "HSE06": 402.36, "PBEsol": 402.5}, "shifts": [{"from": "free Ta(NMe2)5's N bonded to 2 C and Ta (the mean of 5 such atoms, at 402.88 eV in r²SCAN, which lie from 402.74 to 403.32)", "eV": {"r²SCAN": -0.55, "HSE06": -0.58, "PBEsol": -0.55}, "initial-state_part_in_r²SCAN_eV": 0.29, "final-state_part_in_r²SCAN_eV": -0.84}], "in_r²SCAN": {"bader_charge_without_and_with_the_hole_e": [-1.28, -1.2], "species'_gain_of_bader_electrons_with_the_hole": 0.17, "range_of_the_like_atoms'_initial-state_shifts_from_this_one_eV": [0.0, 0.11], "correction_for_the_hole's_images_already_included_eV": 2.2}}, {"line": "N 1s", "atom": "N5", "which_is": "N in C8H24N4Ta, bonded to 2 C and Ta", "atoms_like_it_with_itself": 1, "bond_lengths_ang": {"C": [1.45, 1.45], "Ta": [1.97]}, "height_over_the_clean_face's_outermost_heavy_atom_ang": 3.1, "binding_energy_eV": {"r²SCAN": 403.05, "HSE06": 403.11, "PBEsol": 403.17}, "shifts": [{"from": "free Ta(NMe2)5's N bonded to 2 C and Ta (the mean of 5 such atoms, at 402.88 eV in r²SCAN, which lie from 402.74 to 403.32)", "eV": {"r²SCAN": 0.17, "HSE06": 0.17, "PBEsol": 0.12}, "initial-state_part_in_r²SCAN_eV": 0.93, "final-state_part_in_r²SCAN_eV": -0.76}], "in_r²SCAN": {"bader_charge_without_and_with_the_hole_e": [-1.26, -1.18], "species'_gain_of_bader_electrons_with_the_hole": 0.19, "correction_for_the_hole's_images_already_included_eV": 2.26}}, {"line": "In 3d5/2", "atom": "In6", "which_is": "surface In bonded to 5 O, and to N of the species", "atoms_like_it_with_itself": 1, "bond_lengths_ang": {"O": [2.14, 2.14, 2.25, 2.27, 2.35], "species N": [2.36]}, "height_over_the_clean_face's_outermost_heavy_atom_ang": -1.5, "binding_energy_eV": {"r²SCAN": 448.38, "HSE06": 448.41, "PBEsol": 448.27}, "shifts": [{"from": "the substrate's own line", "eV": {"r²SCAN": 0.14, "HSE06": 0.15, "PBEsol": 0.08}, "initial-state_part_in_r²SCAN_eV": 0.2, "final-state_part_in_r²SCAN_eV": -0.06}], "in_r²SCAN": {"bader_charge_without_and_with_the_hole_e": [1.88, 2.27], "correction_for_the_hole's_images_already_included_eV": 1.86}}, {"line": "O 1s", "atom": "O7", "which_is": "surface O bonded to In, and to Ta of the species", "atoms_like_it_with_itself": 1, "bond_lengths_ang": {"In": [2.17], "species Ta": [1.82]}, "height_over_the_clean_face's_outermost_heavy_atom_ang": 0.3, "binding_energy_eV": {"r²SCAN": 534.45, "HSE06": 534.39, "PBEsol": 534.56}, "shifts": [{"from": "the substrate's own line", "eV": {"r²SCAN": 0.58, "HSE06": 0.56, "PBEsol": 0.5}, "initial-state_part_in_r²SCAN_eV": 0.4, "final-state_part_in_r²SCAN_eV": 0.18}], "in_r²SCAN": {"bader_charge_without_and_with_the_hole_e": [-1.15, -0.72], "correction_for_the_hole's_images_already_included_eV": 2.07}}, {"line": "In 3d5/2", "atom": "In8", "which_is": "surface In bonded to 5 O", "atoms_like_it_with_itself": 1, "bond_lengths_ang": {"O": [2.11, 2.13, 2.13, 2.17, 2.23]}, "height_over_the_clean_face's_outermost_heavy_atom_ang": -1.5, "binding_energy_eV": {"r²SCAN": 448.66, "HSE06": 448.71, "PBEsol": 448.58}, "shifts": [{"from": "the substrate's own line", "eV": {"r²SCAN": 0.42, "HSE06": 0.45, "PBEsol": 0.39}, "initial-state_part_in_r²SCAN_eV": 0.42, "final-state_part_in_r²SCAN_eV": 0.0}], "in_r²SCAN": {"bader_charge_without_and_with_the_hole_e": [1.88, 2.29], "correction_for_the_hole's_images_already_included_eV": 1.82}}], "agreement_of_the_functionals": {"shifts_whose_sign_they_agree_on": 6, "shifts_whose_sign_they_disagree_on": 0, "other_shifts_within_0.1_eV_of_zero_in_one_or_more": 2, "their_mean_span": "0.05 eV, or 12% of the shifts' mean size"}, "clean_face's_top_atoms'_binding_energies_in_r²SCAN_eV": ["O bonded to H and 2 In, 0.0 Å deep: 535.39", "In bonded to 6 O, 1.2 Å deep: 448.66", "O bonded to H and 3 In, 0.3 Å deep: 536.43", "O bonded to 3 In, 0.8 Å deep: 533.67", "In bonded to 5 O, 1.3 Å deep: 448.44", "O bonded to 4 In, 2.2 Å deep: 533.57", "O bonded to 4 In, 1.9 Å deep: 534.00", "In bonded to 5 O, 1.7 Å deep: 448.78"], "structure": {"about": "In Å, with z along the outward normal. The atoms with lines are numbered, and the rest of the species and the slab's nearest atoms follow.", "cell_ang": [[14.324, 0.0, 0.0], [-7.162, 12.405, 0.0], [0.0, 0.0, 25.0]], "atoms": ["Ta1 0.00 0.00 0.00", "N2 -1.35 -1.53 -1.06", "C3 2.58 0.89 1.62", "N4 1.60 1.19 0.60", "N5 -1.34 0.65 1.29", "In6 -0.75 -1.54 -3.35", "O7 -0.16 1.00 -1.51", "In8 -2.83 1.82 -3.38", "C 1.57 2.63 0.40", "H 3.58 1.23 1.33", "H 2.62 -0.18 1.82", "H 2.34 1.40 2.57", "H 0.90 2.93 -0.41", "H 2.57 3.02 0.15", "H 1.26 3.16 1.31", "C -2.76 -1.17 -0.91", "C -1.23 -2.91 -0.61", "H -2.97 -0.16 -1.25", "H -3.07 -1.24 0.15", "H -3.42 -1.87 -1.46", "H -1.55 -3.02 0.44", "H -0.20 -3.25 -0.71", "H -1.87 -3.59 -1.19", "C 2.37 -2.05 0.09", "N 1.12 -1.54 0.61", "C 0.69 -2.29 1.77", "H 2.81 -1.37 -0.63", "H 2.24 -3.02 -0.42", "H 3.10 -2.20 0.90", "H 1.39 -2.16 2.62", "H -0.31 -1.98 2.11", "H 0.63 -3.37 1.56", "C -1.08 0.61 2.72", "C -2.44 1.55 0.96", "H -0.16 0.06 2.94", "H -0.97 1.62 3.12", "H -1.90 0.12 3.26", "H -3.39 1.16 1.34", "H -2.28 2.54 1.41", "H -2.53 1.69 -0.11", "H 2.59 0.84 -1.19", "O -4.66 0.96 -2.76", "O -3.12 1.81 -5.50", "O -0.90 2.50 -3.96", "O -2.47 -0.34 -3.79", "O 1.05 -2.56 -2.80", "In 0.95 1.90 -3.14", "O -2.95 3.86 -2.64", "H 4.23 3.69 -1.20", "O -1.30 -3.68 -3.73", "O 0.81 -0.03 -4.05", "O -0.93 -1.64 -5.69", "O 0.93 4.00 -2.58", "O 4.14 -2.38 -2.51", "In -4.58 -0.97 -3.60", "O 2.74 0.79 -2.16", "O -0.60 -5.91 -1.84", "H -0.40 -5.97 -0.90", "In 2.57 -1.27 -3.46", "O -4.67 -3.04 -3.75", "In -3.14 -4.62 -3.59", "O 4.38 3.69 -2.15", "In 0.70 -4.60 -3.24", "In -1.20 2.92 -6.05"]}, "run_times": ["the ground state of a slab in VASP, in PBEsol and then r²SCAN and then HSE06, with its answer to a field (174 atoms): 7,528 s on 16 vCPUs (AMD EPYC).", "a core hole of a slab in VASP, in PBEsol and then r²SCAN and then HSE06, 8 runs (174 atoms): 2,550 to 5,727 s each on 16 vCPUs (AMD EPYC, Intel Xeon)."]}